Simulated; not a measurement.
{"formula": "KMn(HCO2)3", "space_group": "C2/c", "property": "electric field gradients and quadrupole couplings", "method": {"name": "r²SCAN+U (U = 1.7 eV on Mn)", "program": "dft", "known_error": "In our tests on 74 crystals, none a known magnet or with a U, 83 quadrupole couplings lay typically 10% from the measured ones, but small ones can be far off, and in four salts with nearly degenerate d orbitals Fe's Mössbauer splittings were mostly 1.6 to 3 times too large."}, "notes": ["The gradients are for atoms at rest. Vzz is the tensor's principal value of largest size. A coupling is the size of eQVzz/h, for the isotope's tabulated quadrupole moment Q (Stone, IAEA, INDC(NDS)-0833, 2021). A site's number counts its element's sites in the structure's order.", "The gradients are those of the magnetic state, whose order, uneven filling of the orbitals or slight distortion can give a site a gradient or an asymmetry that the structure's symmetry forbids. Where it makes a site's atoms differ, the largest is given. An NQR line leaves out the hyperfine field of that order, which would split it.", "Our tests had no ²H. Where water or a CH₃, NH₃ or NH₄ group turns, a measured coupling is an average, and can be far smaller.", "The remaining notes are on the crystal's structure and ground state.", "In our tests on oxides of divalent Mn or Ni, the gap in r²SCAN with a U was mostly too narrow, by up to 1.8 eV.", "r²SCAN+U can choose the wrong magnetic order, or give one to a crystal that really has none."], "structure": {"cell": {"a": 10.818, "b": 9.128, "c": 7.005, "beta": 93.98}, "sites": [["K", "4e", 0, 0.0985, 0.25], ["Mn", "4c", 0.25, 0.25, 0], ["H", "4e", 0, 0.624, 0.25], ["H", "8f", 0.1212, 0.4397, 0.4869], ["C", "4e", 0, 0.7452, 0.25], ["C", "8f", 0.1807, 0.4367, 0.3648], ["O", "8f", 0.0627, 0.1911, 0.8828], ["O", "8f", 0.1661, 0.3292, 0.254], ["O", "8f", 0.2449, 0.0409, 0.1508]], "relaxed_in": "r²SCAN+U (U = 1.7 eV on Mn)", "starting_structure": "a calculated one from the Open Quantum Materials Database"}, "values": {"sites": {"K": {"Vzz_1e21_V_per_m2": 2.39, "asymmetry": 0.23, "isotope": "39K", "quadrupole_coupling_size_MHz": 3.49, "highest_NQR_line_MHz": 1.76}, "Mn": {"Vzz_1e21_V_per_m2": 1.5, "asymmetry": 0.06, "Vzz_axis": "at 86° to its shortest bond (to O)", "isotope": "55Mn", "quadrupole_coupling_size_MHz": 12.0, "highest_NQR_line_MHz": 3.59}, "H1": {"Vzz_1e21_V_per_m2": 2.52, "asymmetry": 0.04, "isotope": "2H", "quadrupole_coupling_size_MHz": 0.174, "highest_NQR_line_MHz": 0.132}, "H2": {"Vzz_1e21_V_per_m2": 2.54, "asymmetry": 0.05, "isotope": "2H", "quadrupole_coupling_size_MHz": 0.175, "highest_NQR_line_MHz": 0.133}, "C1": {"Vzz_1e21_V_per_m2": 4.11, "asymmetry": 0.35}, "C2": {"Vzz_1e21_V_per_m2": 4.02, "asymmetry": 0.4}, "O1": {"Vzz_1e21_V_per_m2": -13.0, "asymmetry": 0.47, "isotope": "17O", "quadrupole_coupling_size_MHz": 8.03, "highest_NQR_line_MHz": 2.31}, "O2": {"Vzz_1e21_V_per_m2": -12.6, "asymmetry": 0.55, "isotope": "17O", "quadrupole_coupling_size_MHz": 7.78, "highest_NQR_line_MHz": 2.22}, "O3": {"Vzz_1e21_V_per_m2": -12.3, "asymmetry": 0.54, "isotope": "17O", "quadrupole_coupling_size_MHz": 7.59, "highest_NQR_line_MHz": 2.17}}}, "ground_state": {"method": "r²SCAN+U", "program": "dft", "energy_above_hull_meV_per_atom": 114, "magnetic_order": "antiferromagnetic"}, "notes_on_the_results": {"notes": ["Among the atoms of Mn, Vzz lies along 2 different directions.", "By Löwdin's projections, Mn's d orbitals hold 5.19 electrons, and dxy + dx²−y² − (dxz + dyz)/2 − dz² is +0.01, with z along the axis of Vzz. These counts move charge from anions to cations, so they compare only between sites with like neighbours, and to about 0.03 electron. A positive imbalance makes Vzz more positive, but uneven p orbitals, which aren't counted, often outweigh it."]}, "run_times": {"this_property": ["r²SCAN+U single point with electric field gradients (28 atoms, 120 k-points, spin-polarised): 62 s on 16 vCPUs (Intel Xeon).", "r²SCAN+U single point (28 atoms, 120 k-points, spin-polarised): 88 s on 16 vCPUs (Intel Xeon).", "Together these used 40 vCPU-minutes."]}}